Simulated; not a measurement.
{"material": "amorphous Zn₆₅Ge₂₅W₁₀ oxide", "nominal_atomic_percent": {"Ge": 10.2, "O": 59.18, "W": 4.08, "Zn": 26.53}, "how_its_cells_were_made": "The learned potential PET-MAD-S 1.6 cooled 6 melts of about 98 atoms (starting temperature 3000 to 3900 K) at 66 to 86 K/ps, with its pressure corrected to DFT's, to 45% of their starting temperature, and then to 300 K in a few ps. VASP, in r²SCAN+rVV10 without spin, then relaxed each glass's atoms and volume at 0 K. Springs kept the hot anions from pairing. So fast a quench leaves more disorder than a real glass has, and the composition may really crystallise or unmix.", "cell": "Number 3 of 6. One cell's values scatter about the glass's.", "atoms_in_the_cell": {"Ge": 10, "O": 58, "W": 4, "Zn": 26}, "structure": {"method": "A learned potential's quench, last relaxed in r²SCAN+rVV10 by our DFT code.", "cubic_cell_side_angstrom": 10.906, "positions_angstrom": {"Ge": [[6.84, 3.47, 4.07], [10.23, 2.11, 10.5], [1.6, 4.81, 7.2], [8.46, 5.77, 5.96], [5.89, 10.27, 8.94], [4.4, 3.64, 6.35], [3.03, 0.57, 5.79], [3.45, 6.05, 0.86], [9.14, 1.6, 4.54], [3.9, 6.68, 6.42]], "O": [[9.43, 2.58, 9.01], [4.18, 10.63, 4.84], [10.11, 6.08, 5.43], [0.65, 8.34, 7.75], [3.21, 4.34, 7.64], [2.43, 2.54, 2.13], [5.65, 3.51, 7.74], [3.49, 2.27, 9.78], [2.48, 10.65, 7.23], [2.1, 6.13, 5.94], [0.66, 3.52, 6.5], [4.76, 9.3, 2.48], [0.52, 8.37, 2.23], [10.55, 6.93, 10.6], [6.59, 0.96, 8.63], [10.65, 3.68, 0.36], [6.7, 3.67, 10.22], [4.12, 7.56, 0.27], [4.39, 4.74, 0.24], [9.39, 5.94, 2.27], [8.83, 1.27, 0.29], [8.52, 8.5, 1.1], [10.04, 9.79, 10.26], [1.58, 8.94, 10.02], [6.22, 9.42, 7.44], [5.79, 4.03, 2.79], [7.59, 7.26, 6.09], [1.78, 0.99, 4.65], [8.0, 4.75, 4.51], [4.84, 1.3, 2.77], [4.28, 7.85, 5.16], [4.19, 10.24, 9.37], [5.81, 2.82, 5.32], [8.44, 4.73, 7.34], [4.89, 5.35, 5.88], [0.88, 5.11, 3.13], [3.73, 7.5, 7.89], [0.78, 8.99, 4.88], [6.37, 6.54, 8.89], [8.62, 2.0, 6.19], [3.63, 6.19, 2.63], [3.17, 3.66, 4.77], [10.36, 2.78, 4.03], [0.61, 5.57, 8.35], [6.65, 10.17, 4.6], [9.12, 8.0, 8.52], [7.75, 2.07, 3.53], [2.66, 10.75, 1.13], [6.78, 7.42, 3.35], [6.75, 9.36, 10.17], [9.18, 8.34, 3.58], [1.77, 5.6, 0.61], [7.01, 10.72, 1.86], [0.81, 1.23, 10.49], [9.53, 10.81, 4.43], [3.78, 1.9, 6.7], [6.92, 6.31, 0.9], [0.26, 10.87, 2.41]], "W": [[10.63, 8.29, 9.4], [10.67, 9.46, 3.5], [8.04, 7.14, 2.05], [5.73, 10.68, 3.05]], "Zn": [[10.03, 4.76, 3.85], [0.39, 6.57, 1.72], [9.78, 3.22, 7.26], [4.8, 7.53, 3.33], [6.98, 4.8, 8.63], [8.23, 10.29, 0.28], [3.37, 9.32, 0.11], [7.6, 2.05, 9.89], [2.52, 8.94, 8.21], [6.81, 2.05, 6.98], [7.3, 7.85, 7.94], [1.12, 3.81, 1.7], [6.21, 4.43, 0.96], [0.32, 5.11, 10.12], [3.24, 0.98, 8.52], [1.28, 2.85, 4.77], [7.72, 8.64, 4.79], [4.67, 3.67, 9.47], [2.18, 0.59, 2.81], [4.07, 3.06, 3.08], [0.77, 10.35, 0.45], [5.14, 9.4, 5.92], [2.54, 5.41, 4.05], [2.66, 1.67, 0.38], [5.91, 7.49, 10.41], [0.41, 7.45, 6.09]]}}, "density": {"method": "The volume that VASP's r²SCAN+rVV10 gave after the learned potential's quench.", "known_error": "It was 4% from the measured density (root mean square) in 45 oxide glasses and dense films.", "g_per_cm3": 5.23}, "thermal_conductivity": {"method": "Calculated by the harmonic theory of Allen and Feldman, in r²SCAN+rVV10 without spin, by our plane-wave PAW DFT code. That relaxed the cell's atoms again at its volume, to 0.003 eV/Å, and found its force constants by perturbation theory, at 500 eV and Γ. They were interpolated to 4×4×4 wavevectors, with the long-ranged forces of the Born charges. A mode's diffusivity sums its couplings to the others by the heat flux, and we gave that sum's delta function a Gaussian's standard deviation of 0.99 meV, which is four spacings of the lower half of the modes. The modes have Bose–Einstein statistics, and the structure is frozen at every temperature. Anharmonicity, the long free paths of sound waves, any electrons' heat and a film's interfaces are left out.", "known_error": "It usually reads low, and it failed its check on films. For about 55 bulk oxide glasses at room temperature, it gave a median 0.8 of the measured value, and 0.65 to 1.1 for eight in ten. About a quarter of those were measured as diffusivities, which we multiplied by our own heat capacities. For 19 oxide and nitride films the median was 0.8 too, but that range was 0.5 to 1.6, and it predicted the changes between one laboratory's films no better than assuming none. In–Zn and In–Ga–Zn oxides read 0.45 to 0.75, and no oxide of Hf or Zr could be checked. Other temperatures are nearly unchecked, and the cold values can be much lower still, as Si₃N₄'s was at 100 K.", "at_300_k_w_per_m_k": 0.634, "along_x_y_and_z_at_300_k_w_per_m_k": [0.624, 0.657, 0.622], "by_temperature_w_per_m_k": {"100 K": 0.399, "150 K": 0.499, "200 K": 0.562, "250 K": 0.604, "300 K": 0.634, "400 K": 0.672, "500 K": 0.694, "600 K": 0.707}}, "dielectric_response": {"method": "Perturbation theory in r²SCAN+rVV10 by our DFT code, on a shifted 2×2×2 mesh, with the ions' part from the harmonic modes at Γ. One soft mode can dominate that part in a cell.", "known_error": "These weren't themselves checked against measurements. In 356 oxide cells both constants were a median 2% above those of a method in VASP, whose static constant erred by about 25% against measured oxides. That one was 1.6 to 1.8 times too high for five of nine films with much La or Zr, and only 0.4 to 0.6 of the four highest measured constants, those of Nb₂O₅, SrTa₂O₆, LaLuO₃ and a bismuth borate.", "electronic_dielectric_constant": 3.55, "static_dielectric_constant": 10.7, "mean_born_charges_e": {"Ge": 3.33, "O": -1.9, "W": 4.99, "Zn": 2.18}}, "run_times": ["r²SCAN+rVV10 relaxation, perturbation theory with a field and Allen–Feldman sums in our DFT code (98 atoms): 609 s on 16 vCPUs (AMD EPYC)."]}